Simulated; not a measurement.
{"formula": "RbTl2RuF8", "space_group": "P2/m", "property": "refractive index and optical absorption", "method": {"name": "r²SCAN by independent particles, moved to HSE06's gap, without excitons, local fields, phonons or spin–orbit coupling", "program": "dft", "known_error": "We have no test on magnets, and in our tests on 54 other crystals with direct gaps over 1.2 eV, it missed the refractive index measured below the gap by 3% on average."}, "notes": ["In a magnet one shift for all transitions is crude, and those within an ion's own shell, which colour many such crystals, are missing. With Tl, spin–orbit coupling could lower the edge by anything from almost nothing to about 1.2 eV, and no value from this spectrum is corrected for that. If p, d or f levels of Tl form a band edge, spin–orbit coupling mixes them, which can brighten a weak or forbidden transition, though not one that parity forbids, and can shrink the spread between polarisations.", "Spin–orbit coupling, which is left out, may change the gap and this spectrum.", "The onsets share the error of HSE06's gap. In our one test on a magnet of a 4d or 5d metal HSE06's gap was about 2 eV wider than the measured one, and in 44 magnetic insulators of 3d metals it missed by 0.7 eV on average.", "The remaining notes are on the crystal's structure and ground state.", "The magnetic orders were compared without spin–orbit coupling, which is strong on Ru, and can change which is lowest.", "r²SCAN can choose the wrong magnetic order, or give one to a crystal that really has none."], "caution": "The crystal's structure or ground state is in some doubt; see the notes after the results.", "values": {"refractive_index_at_long_wavelengths": 1.95, "electronic_permittivity": 3.8, "refractive_index_at_589_nm": 1.69, "refractive_index_at_589_nm_by_polarisation": {"at 38° from c": 1.64, "along b": 1.63, "at 31° from a": 1.83}, "birefringence_at_long_wavelengths": 0.288, "birefringence_at_589_nm": 0.201, "abbe_number": null, "onset_of_direct_absorption_at_1_per_μm_eV": 1.17, "onset_above_band_gap_eV": 0.02, "onset_of_direct_absorption_at_10_per_μm_eV": 1.29, "direct_absorption_at_589_nm_per_μm": 8.0, "efficiency_of_an_ideal_solar_cell_0.5_μm_thick_by_direct_absorption_percent": 28.0}, "structure": {"cell": {"a": 4.713, "b": 8.047, "c": 6.44, "beta": 96.2}, "sites": [["Rb", "1a", 0, 0, 0], ["Tl", "2l", 0.5, 0.2401, 0.5], ["Ru", "1b", 0, 0.5, 0], ["F", "2m", 0.4836, 0, 0.7283], ["F", "2n", 0.352, 0.5, 0.1617], ["F", "4o", 0.1119, 0.3317, 0.8232]], "relaxed_in": "r²SCAN", "starting_structure": "a calculated one from the Alexandria database"}, "ground_state": {"method": "r²SCAN", "program": "dft", "energy_above_hull_meV_per_atom": 89, "magnetic_order": "antiferromagnetic"}, "notes_on_the_results": {"notes": ["Every transition is moved up by 0.54 eV, which makes the least direct gap 1.15 eV, as in HSE06. That is also its band gap.", "The transition across r²SCAN's least direct gap is weak: its Kane energy 2|p|²/m is 0.02 eV, as a mean over polarisations. No transition at that point up to 3.0 eV higher has a mean Kane energy of 1 eV.", "Some polarisation reaches 1 per μm at 1.16 eV, and at 1.24 eV all of them do, a spread of 0.09 eV. The first polarisation lies along b and the last at 26° from a, 90° apart.", "Up to 8 eV, the mean ε₂, smoothed by 0.1 eV, has peaks of 3.8 at 1.4 eV, 1.1 at 2.1 eV, 0.54 at 3.3 eV and 2.4 at 5.0 eV.", "Light of 589 nm lies above the direct gap, so the index there is the real part of a complex one, which we haven't tested and which can change fast with the wavelength. The mean index doesn't rise from 656 nm to 486, where it is 1.68 and 1.62, so it has no Abbe number.", "Sunlight (AM1.5G) offers 42.4 mA/cm² above the band gap of 1.15 eV, of which a film 500 nm thick on a mirror, with no reflection at its front, absorbs 35.6. With only the radiative loss of a perfect absorber with that gap, a film's efficiency would be 28.0%.", "The remaining notes are on the crystal's structure and ground state.", "Without a U, the gap in r²SCAN of a compound with moments on an open d shell can be several times too narrow."]}, "run_times": {"this_property": ["HSE06 single point with band energies (24 atoms, 20 k-points, bands at 3 k-points, spin-polarised): 90 s on 16 vCPUs (Intel Xeon).", "r²SCAN single point with independent-particle optics (24 atoms, 90 k-points, 45-point k-mesh for the optics, 210 bands, k·p interpolation between the k-points, spin-polarised): 45 s on 16 vCPUs (AMD EPYC).", "r²SCAN single point with independent-particle optics (24 atoms, 90 k-points, 1 k-point for the optics, 44 empty bands, spin-polarised): 51 s on 16 vCPUs (Intel Xeon).", "Together these used 50 vCPU-minutes."]}}